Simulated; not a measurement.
{"material": "amorphous Ti₆₀Nb₂₆Hf₁₄ oxide", "nominal_atomic_percent": {"Hf": 4.47, "Nb": 8.31, "O": 68.05, "Ti": 19.17}, "how_its_cells_were_made": "The learned potential PET-MAD-S 1.6 cooled 6 melts of about 98 atoms (starting temperature 3200 to 4200 K) at 69 to 93 K/ps, with its pressure corrected to DFT's, to 45% of their starting temperature, and then to 300 K in a few ps. VASP, in r²SCAN+rVV10 without spin, then relaxed each glass's atoms and volume at 0 K. Springs kept the hot anions from pairing. So fast a quench leaves more disorder than a real glass has, and the composition may really crystallise or unmix.", "cell": "Number 6 of 6. One cell's values scatter about the glass's.", "atoms_in_the_cell": {"Hf": 5, "Nb": 8, "O": 66, "Ti": 18}, "structure": {"method": "A learned potential's quench, last relaxed in r²SCAN+rVV10 by our DFT code.", "cubic_cell_side_angstrom": 10.576, "positions_angstrom": {"Hf": [[9.64, 4.87, 3.92], [4.31, 9.27, 7.76], [6.65, 4.89, 2.62], [6.42, 8.62, 1.07], [1.27, 3.96, 8.97]], "Nb": [[7.06, 0.28, 7.17], [9.22, 2.17, 9.36], [3.26, 2.16, 3.19], [1.95, 6.52, 6.71], [4.65, 3.67, 10.45], [0.83, 3.17, 5.8], [1.64, 0.63, 7.56], [3.74, 7.09, 3.26]], "O": [[5.96, 4.62, 0.8], [0.39, 5.02, 5.5], [6.24, 2.29, 6.73], [2.0, 2.61, 7.29], [9.84, 6.91, 1.0], [5.92, 0.02, 8.61], [0.73, 1.57, 9.16], [8.61, 4.61, 2.05], [5.83, 10.54, 1.05], [10.56, 9.28, 2.47], [8.65, 1.13, 7.88], [1.31, 5.51, 10.38], [6.83, 3.14, 3.64], [4.19, 3.06, 1.91], [3.02, 4.87, 6.96], [7.76, 3.3, 9.08], [2.85, 7.77, 7.68], [4.92, 5.59, 3.67], [6.92, 7.86, 5.13], [0.45, 4.93, 2.51], [3.12, 0.17, 8.7], [10.2, 3.55, 7.79], [4.95, 0.93, 3.79], [9.77, 2.93, 4.65], [4.65, 8.08, 1.99], [4.71, 8.93, 9.88], [7.73, 5.65, 4.34], [0.72, 5.75, 7.94], [8.04, 9.28, 7.12], [0.51, 0.21, 0.84], [9.77, 9.62, 5.0], [1.67, 2.34, 2.07], [2.74, 3.15, 10.13], [8.76, 1.16, 0.22], [9.18, 5.52, 9.62], [5.24, 2.04, 10.05], [5.28, 4.43, 8.74], [2.83, 6.05, 1.95], [2.02, 8.27, 3.31], [5.37, 10.26, 6.19], [9.26, 0.93, 2.94], [6.97, 6.94, 2.25], [2.88, 6.25, 4.96], [7.23, 5.81, 8.05], [0.47, 1.22, 5.86], [9.0, 6.79, 6.54], [2.83, 10.21, 6.26], [0.36, 9.91, 7.66], [4.3, 8.47, 4.59], [8.4, 9.11, 0.3], [10.51, 3.39, 10.49], [7.64, 0.87, 5.22], [8.17, 4.37, 6.53], [5.69, 5.06, 6.17], [2.64, 0.24, 3.43], [6.89, 7.22, 10.18], [0.74, 7.83, 5.91], [4.07, 6.09, 10.02], [3.04, 0.46, 0.82], [9.82, 7.92, 8.71], [9.71, 7.06, 3.77], [2.04, 8.43, 0.57], [4.39, 3.05, 4.8], [2.07, 3.18, 4.44], [5.46, 7.57, 7.61], [7.74, 9.3, 2.66]], "Ti": [[4.69, 0.16, 10.33], [7.9, 7.75, 3.62], [8.88, 7.38, 10.15], [0.31, 8.39, 4.12], [9.41, 0.95, 4.68], [10.16, 5.07, 0.97], [2.58, 6.68, 0.3], [4.1, 4.78, 5.4], [9.76, 8.59, 7.03], [5.68, 6.45, 8.99], [3.95, 10.15, 4.78], [9.28, 5.33, 7.79], [9.26, 10.34, 1.49], [6.11, 2.04, 4.76], [1.65, 1.64, 0.43], [6.73, 3.84, 7.62], [7.18, 6.33, 6.09], [1.78, 9.65, 1.83]]}}, "density": {"method": "The volume that VASP's r²SCAN+rVV10 gave after the learned potential's quench.", "known_error": "It was 4% from the measured density (root mean square) in 45 oxide glasses and dense films.", "g_per_cm3": 4.99}, "thermal_conductivity": {"method": "Calculated by the harmonic theory of Allen and Feldman, in r²SCAN+rVV10 without spin, by our plane-wave PAW DFT code. That relaxed the cell's atoms again at its volume, to 0.003 eV/Å, and found its force constants by perturbation theory, at 500 eV and Γ. They were interpolated to 4×4×4 wavevectors, with the long-ranged forces of the Born charges. A mode's diffusivity sums its couplings to the others by the heat flux, and we gave that sum's delta function a Gaussian's standard deviation of 1.2 meV, which is four spacings of the lower half of the modes. The modes have Bose–Einstein statistics, and the structure is frozen at every temperature. Anharmonicity, the long free paths of sound waves, any electrons' heat and a film's interfaces are left out.", "known_error": "It usually reads low, and it failed its check on films. For about 55 bulk oxide glasses at room temperature, it gave a median 0.8 of the measured value, and 0.65 to 1.1 for eight in ten. About a quarter of those were measured as diffusivities, which we multiplied by our own heat capacities. For 19 oxide and nitride films the median was 0.8 too, but that range was 0.5 to 1.6, and it predicted the changes between one laboratory's films no better than assuming none. In–Zn and In–Ga–Zn oxides read 0.45 to 0.75, and no oxide of Hf or Zr could be checked. Other temperatures are nearly unchecked, and the cold values can be much lower still, as Si₃N₄'s was at 100 K.", "cautions": ["Some of these results are doubtful; see the notes after them."], "at_300_k_w_per_m_k": 0.956, "along_x_y_and_z_at_300_k_w_per_m_k": [0.943, 0.967, 0.96], "by_temperature_w_per_m_k": {"100 K": 0.446, "150 K": 0.639, "200 K": 0.78, "250 K": 0.882, "300 K": 0.956, "400 K": 1.05, "500 K": 1.11, "600 K": 1.14}, "notes_on_the_results": {"cautions": ["In this cell, some interpolated modes away from Γ are imaginary, and are left out."]}}, "dielectric_response": {"method": "Perturbation theory in r²SCAN+rVV10 by our DFT code, on a shifted 2×2×2 mesh, with the ions' part from the harmonic modes at Γ. One soft mode can dominate that part in a cell.", "known_error": "These weren't themselves checked against measurements. In 356 oxide cells both constants were a median 2% above those of a method in VASP, whose static constant erred by about 25% against measured oxides. That one was 1.6 to 1.8 times too high for five of nine films with much La or Zr, and only 0.4 to 0.6 of the four highest measured constants, those of Nb₂O₅, SrTa₂O₆, LaLuO₃ and a bismuth borate.", "electronic_dielectric_constant": 5.14, "static_dielectric_constant": 28.5, "mean_born_charges_e": {"Hf": 5.5, "Nb": 6.47, "O": -2.6, "Ti": 5.14}}, "run_times": ["r²SCAN+rVV10 relaxation, perturbation theory with a field and Allen–Feldman sums in our DFT code (97 atoms): 536 s on 16 vCPUs (AMD EPYC)."]}